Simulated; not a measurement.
{"formula": "YAl3Cl12", "space_group": "P3_112", "property": "surface energy and band edges", "of": {"face": "(1 0 -1 0)", "terminations": ["2 Cl, with 2 Al at 2.07 Å, 4 Cl at 2.84 Å, 2 Cl at 3.05 Å, Y (out of YCl2) at 4.30 Å and 4 Cl at 5.74 Å beneath it as cut", "2 Cl, with 2 Cl (out of YCl2) at 0.18 Å, 2 Al at 1.10 Å, 2 Cl at 2.00 Å, 2 Cl at 3.03 Å, 2 Cl at 3.59 Å and Y2Cl6 at 4.63 Å beneath it as cut"]}, "method": {"name": "r²SCAN+rVV10 on a slab, with HSE06 for the band edges that are marked so", "program": "dft", "known_error": "In our tests on ten faces, ionisation energies were on average 0.4 eV off in HSE06 and 0.8 in r²SCAN, and up to 1.1 and 1.7 too low (MgO), and seven faces' affinities 0.3 and 0.4 eV off on average, and up to 0.9 and 1.2; the surface energy is untested."}, "notes": ["The band edges are the crystal's own, and leave out the face's states in the gap, which either side may hold.", "Layers, chains or molecules can stay where the learned potential left them, with forces under the limit, so the outer atoms' moves are unsure.", "The cut isn't flat, but goes round some atoms.", "The cut breaks no bond between nearest neighbours.", "The slab's two sides differ, so its energy and stress are their means, and any pair of numbers is in the order of the terminations.", "The slab is bare and stoichiometric. A learned potential (PET-OMat) chose its cut and starting positions, from which r²SCAN+rVV10 relaxed it, with its middle held. A reconstruction may have been missed.", "The remaining notes are on the crystal's structure and ground state.", "The gap of a halide in r²SCAN+rVV10 is typically 25 to 35% too narrow, by our tests."], "values": {"mean_surface_energy_J_per_m2": 0.1, "ionisation_energy_eV": [8.88, 8.69], "electron_affinity_eV": [4.33, 4.14], "ionisation_energy_hse06_eV": [9.51, 9.33], "electron_affinity_hse06_eV": [3.96, 3.77], "filled_surface_states_above_valence_top_eV": 0.57, "mean_tensile_surface_stress_averaged_over_directions_N_per_m": 0.0, "outer_atoms_move_out_from_slab_middle_A": [{"Cl": 0.02}, {"Cl": 0.11}]}, "structure": {"cell": {"a": 10.339, "c": 15.325}, "sites": [["Y", "3a", 0.1692, 0.8308, "1/3"], ["Al", "3b", 0.9284, 0.0716, "5/6"], ["Al", "6c", 0.0301, 0.4428, 0.2654], ["Cl", "6c", 0.0094, 0.1754, 0.5144], ["Cl", "6c", 0.0206, 0.4781, 0.6088], ["Cl", "6c", 0.1581, 0.3391, 0.2845], ["Cl", "6c", 0.1613, 0.5035, 0.8042], ["Cl", "6c", 0.2799, 0.13, 0.3851], ["Cl", "6c", 0.5007, 0.1812, 0.8755]], "relaxed_in": "r²SCAN+rVV10", "starting_structure": "a calculated one from the Materials Project", "slab": {"atoms": 144, "thickness_A": 26.9, "surface_cell": {"a": 10.34, "b": 15.32, "gamma": 90.0}}}, "ground_state": {"method": "r²SCAN+rVV10", "program": "dft", "energy_above_hull_meV_per_atom": 39, "magnetic_order": "none"}, "run_times": {"this_property": ["The learned potential PET-OMat, first guess at the structure, which DFT may not use (48 atoms): 16 s on 4 vCPUs (Intel Xeon).", "The learned potential PET-OMat, screening and relaxations of candidate slabs, 6 runs: from 8 s (at most 128 atoms) to 13 min (at most 200 atoms, 8 faces) on 16 vCPUs, summing to 28 min.", "r²SCAN+rVV10 single point, 13 runs: from 26 s (96 atoms, 2 k-points, cell with vacuum) to 8.4 min (144 atoms, 18 k-points, cell with vacuum) on 16 vCPUs (AMD EPYC), summing to 27 min.", "r²SCAN+rVV10 single point, 3 runs (48 atoms): from 34 s (24 k-points) to 78 s (16 k-points) on 4 vCPUs, summing to 3.0 min.", "r²SCAN+rVV10 single point, 3 runs: from 13 s (48 atoms, 10 k-points) to 2.8 min (96 atoms, 4 k-points, cell with vacuum) on 16 vCPUs, summing to 3.5 min.", "r²SCAN+rVV10 relaxation in a fixed cell, 2 runs (96 atoms, cell with vacuum): 7 s (4 k-points, 6 steps) and 11 s (2 k-points, 18 steps) on one H100 GPU.", "r²SCAN+rVV10 relaxation in a fixed cell, 4 runs (cell with vacuum): from 2.2 min (96 atoms, 2 k-points, 11 steps) to 8.0 min (144 atoms, 2 k-points, 22 steps) on 16 vCPUs (AMD EPYC), summing to 20 min.", "r²SCAN+rVV10 single point with band energies, 3 runs: from 8 s (48 atoms, 2×2×2 k-mesh, bands at 1 k-point) to 9.0 min (144 atoms, 4 k-points, bands at 14 k-points, cell with vacuum) on 16 vCPUs, summing to 13 min.", "HSE06 single point (48 atoms, 3 k-points): 32 s on 32 vCPUs (AMD EPYC).", "HSE06 single point, 2 runs (96 atoms, 2 k-points, cell with vacuum): 3.2 to 4.2 min each on 16 vCPUs (AMD EPYC).", "Together these used 27 vCPU-hours and 18 s of an H100.", "These runs were for 6 cuts of its faces together."]}}